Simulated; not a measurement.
{"material": "Zr(0001) on HfSiO₄(100) (zircon structure)", "family": "metal films on ceramics with which they would react", "design": {"metal": "Zr(0001)", "substrate": "HfSiO4(100)"}, "interface": "Zr(0001) on HfSiO₄(100) (zircon structure)", "metal_structure": "hcp", "model": "A clean film on a clean face, at 0 K. It is strained to a common cell with at least six of its atoms to a layer, and never to a smaller one or a multiple of that, even where the two lattices match, so it usually meets the face at many different sites. The work of adhesion is the work to part them, or twice the metal's surface energy if that is less. The contact angle follows from it by the Young–Dupré equation.", "method": "r²SCAN+rVV10 with PAW at 450 eV, in the DFT code. The learned potential PET-MAD searched for the face's reconstruction and the film's placing, and DFT relaxed the lowest that it found, with the ceramic's lower half held and the film's outer layers rigid. There is no dipole correction. Each material's crystal and surface energy, and an insulator's band edges, were calculated once beforehand, and aren't among this design's timed runs.", "check_against_measurements": {"summary": "This method failed its check. On 45 pairs that would react, changes in the work of adhesion were 1.3 J/m² from those of liquid drops, mostly read at second hand, where 0.45 was allowed and predicting none gives 0.94. Under half of the large changes had the right sign. The drops' works were divided by 0.78, for temperature. A real drop lies on the products of its reaction, while this film lies on the unreacted crystal. The angle was not scored, and the height and any barrier are unchecked.", "properties": {}}, "work_of_adhesion_J_per_m2": 1.77, "work_to_part_J_per_m2": 1.77, "work_to_part_before_sides_relax_J_per_m2": 2.44, "work_to_part_by_PET_MAD_J_per_m2": 1.4, "given_back_as_sides_relax_J_per_m2": {"film": 0.1, "ceramic": 0.57}, "contact_angle_degrees": 95, "metal_surface_energy_J_per_m2": 1.95, "ceramic_surface_energy_mean_of_both_faces_J_per_m2": 1.37, "first_layer_above_highest_ceramic_atom_angstrom": 1.78, "first_layer_to_nearest_ceramic_atom": {"Zr–O": {"least_angstrom": 2.08, "mean_angstrom": 2.69, "film_atoms": 13, "film_atoms_near_the_least": 6, "near_means_within_angstrom": 0.35}, "Zr–Hf": {"least_angstrom": 3.3, "mean_angstrom": 3.54, "film_atoms": 13, "film_atoms_near_the_least": 12, "near_means_within_angstrom": 0.35}, "Zr–Si": {"least_angstrom": 3.29, "mean_angstrom": 3.64, "film_atoms": 13, "film_atoms_near_the_least": 7, "near_means_within_angstrom": 0.35}}, "in_the_top_angstrom_of_a_cell_of_the_bare_face": "2 O", "area_angstrom2": 117.5, "film_principal_strains": [0.0369, -0.0374], "angle_as_laid_between_film_shortest_in_plane_bond_and_face_shortest_repeat_degrees": 8.9, "k_mesh": [3, 2, 1], "electron_barrier_with_HSE06_edges_eV": 2.23, "ceramic_HSE06_gap_on_its_mesh_eV": 7.3, "barrier_range_over_the_middle_atoms_eV": 0.5, "barrier_definition": "The bulk's HSE06 conduction edge, lined up on the electrostatic potential at the slab's middle atoms, less the slab's r²SCAN+rVV10 Fermi level. The range is the span of those atoms' line-ups. That span is between single sites of a thin, relaxed slab, and isn't the mean's error. In 173 test designs the innermost atoms alone moved the mean by at most about 0.25 eV.", "bulk_HSE06_and_r2SCAN_edges_seconds_on_16_CPUs": 36, "structure_relaxed_by_PET_MAD": {"cell_angstrom": [[5.964, 6.567, 0.0], [-11.928, 6.567, 0.0], [0.0, 0.0, 29.664]], "elements": ["O", "O", "O", "O", "O", "O", "Hf", "Hf", "Hf", "Si", "Si", "Si", "O", "O", "O", "O", "O", "O", "Hf", "Hf", "Hf", "Si", "Si", "Si", "O", "O", "O", "O", "O", "O", "O", "O", "O", "O", "O", "O", "O", "O", "O", "O", "O", "O", "Hf", "Hf", "Hf", "Si", "Si", "Si", "O", "O", "O", "O", "O", "O", "Hf", "Hf", "Hf", "Si", "Si", "Si", "O", "O", "O", "O", "O", "O", "O", "O", "O", "O", "O", "O", "O", "O", "O", "O", "O", "O", "Hf", "Hf", "Hf", "O", "O", "O", "Si", "Si", "Si", "O", "O", "O", "Hf", "Hf", "Hf", "Si", "Si", "Si", "O", "O", "O", "O", "O", "O", "O", "O", "O", "O", "O", "O", "Zr", "Zr", "Zr", "Zr", "Zr", "Zr", "Zr", "Zr", "Zr", "Zr", "Zr", "Zr", "Zr", "Zr", "Zr", "Zr", "Zr", "Zr", "Zr", "Zr", "Zr", "Zr", "Zr", "Zr", "Zr", "Zr", "Zr", "Zr", "Zr", "Zr", "Zr", "Zr", "Zr", "Zr", "Zr", "Zr", "Zr", "Zr", "Zr", "Zr", "Zr", "Zr", "Zr", "Zr", "Zr", "Zr", "Zr", "Zr", "Zr", "Zr", "Zr", "Zr"], "positions_angstrom": [[-3.484, 8.208, 5.5], [-9.448, 8.208, 5.5], [2.48, 8.208, 5.5], [-8.445, 4.925, 5.5], [3.483, 4.925, 5.5], [-2.481, 4.925, 5.5], [-6.773, 4.925, 6.723], [-6.773, 11.491, 6.723], [-0.808, 4.925, 6.723], [-2.275, 8.208, 6.557], [-8.239, 8.208, 6.557], [-2.275, 1.642, 6.557], [-1.126, 9.391, 6.553], [-7.09, 9.391, 6.553], [-1.126, 2.825, 6.553], [-1.126, 7.025, 6.553], [-7.09, 7.025, 6.553], [4.838, 7.025, 6.553], [-5.156, 8.208, 6.723], [0.808, 1.642, 6.723], [0.808, 8.208, 6.723], [-3.69, 11.491, 6.557], [2.274, 4.925, 6.557], [-3.69, 4.925, 6.557], [-10.803, 6.108, 6.553], [1.126, 6.108, 6.553], [-4.838, 6.108, 6.553], [-4.839, 10.308, 6.553], [1.126, 3.742, 6.553], [-4.839, 3.742, 6.553], [-3.259, 8.208, 7.901], [-9.224, 8.208, 7.901], [2.705, 8.208, 7.901], [-8.669, 4.925, 7.901], [3.259, 4.925, 7.901], [-2.705, 4.925, 7.901], [-6.311, 4.925, 8.747], [-6.311, 11.492, 8.747], [-0.346, 4.925, 8.747], [-5.618, 8.208, 8.747], [0.346, 1.642, 8.747], [0.346, 8.208, 8.747], [-3.728, 8.208, 9.956], [-9.692, 8.208, 9.956], [2.237, 8.208, 9.956], [-5.218, 11.492, 9.956], [0.746, 4.925, 9.956], [-5.218, 4.925, 9.956], [-10.108, 6.139, 9.956], [1.82, 6.139, 9.956], [-4.144, 6.139, 9.956], [-4.144, 10.277, 9.956], [1.82, 3.711, 9.956], [-4.144, 3.711, 9.956], [-8.201, 4.925, 9.956], [3.728, 4.925, 9.956], [-2.236, 4.925, 9.956], [-0.745, 8.208, 9.956], [-6.71, 8.208, 9.956], [-0.745, 1.642, 9.956], [-1.82, 9.423, 9.956], [-7.784, 9.423, 9.956], [-1.82, 2.856, 9.956], [-1.82, 6.994, 9.956], [-7.784, 6.994, 9.956], [4.144, 6.994, 9.956], [-6.268, 4.954, 11.205], [-6.265, 11.504, 11.202], [-0.313, 4.926, 11.202], [-5.66, 8.179, 11.205], [0.313, 1.656, 11.203], [0.273, 8.202, 11.225], [-3.29, 8.144, 12.088], [-9.278, 8.185, 12.04], [2.643, 8.254, 12.028], [-8.596, 4.98, 12.185], [3.313, 4.888, 12.039], [-2.641, 4.986, 12.069], [-6.662, 4.925, 13.238], [-6.737, 11.496, 13.24], [-0.735, 4.942, 13.262], [-1.211, 9.469, 13.281], [-7.114, 9.399, 13.275], [-1.167, 2.876, 13.281], [-2.243, 8.221, 13.31], [-8.207, 8.201, 13.245], [-2.235, 1.655, 13.219], [-1.142, 7.037, 13.574], [-7.163, 6.959, 13.364], [4.809, 7.02, 13.205], [-5.237, 8.24, 13.246], [0.735, 1.668, 13.262], [0.767, 8.222, 13.274], [-3.754, 11.503, 13.336], [2.24, 4.949, 13.243], [-3.715, 4.933, 13.264], [-10.814, 6.134, 13.442], [1.161, 6.155, 13.176], [-4.766, 6.174, 13.406], [-4.792, 10.274, 13.204], [1.152, 3.744, 13.335], [-4.809, 3.738, 13.258], [-3.323, 8.233, 14.556], [-9.314, 8.224, 14.426], [2.643, 8.204, 14.428], [-8.925, 4.948, 14.787], [3.338, 4.991, 14.441], [-2.668, 4.955, 14.5], [-1.484, 12.67, 16.265], [3.037, 16.276, 16.256], [1.592, 13.232, 16.044], [-3.53, 15.233, 16.461], [-4.844, 12.187, 16.23], [-0.176, 15.771, 16.61], [-6.544, 14.689, 16.695], [-1.947, 18.266, 16.455], [-8.304, 17.353, 16.472], [-9.841, 14.32, 16.427], [-5.303, 17.681, 16.595], [-11.752, 16.674, 16.513], [-6.829, 20.25, 16.3], [-0.153, 13.75, 18.895], [-1.583, 10.809, 18.917], [2.996, 14.298, 18.715], [-2.01, 16.332, 19.021], [-3.391, 13.284, 18.824], [1.245, 16.885, 18.927], [-5.208, 15.886, 19.079], [-6.536, 12.765, 19.014], [-7.036, 18.436, 19.034], [-8.448, 15.366, 19.014], [-3.806, 18.912, 18.968], [-10.258, 17.918, 18.867], [-11.665, 14.838, 18.998], [-1.536, 12.711, 21.595], [3.052, 16.247, 21.595], [1.675, 13.216, 21.595], [-3.371, 15.236, 21.595], [-4.748, 12.206, 21.595], [-0.16, 15.742, 21.595], [-6.583, 14.731, 21.595], [-1.995, 18.267, 21.595], [-8.418, 17.257, 21.595], [-9.794, 14.226, 21.595], [-5.206, 17.762, 21.595], [-11.629, 16.752, 21.595], [-7.042, 20.288, 21.595], [-0.007, 13.89, 24.164], [-1.383, 10.859, 24.164], [3.205, 14.395, 24.164], [-1.842, 16.415, 24.164], [-3.218, 13.384, 24.164], [1.37, 16.92, 24.164], [-5.054, 15.91, 24.164], [-6.43, 12.879, 24.164], [-6.889, 18.436, 24.164], [-8.265, 15.405, 24.164], [-3.677, 18.941, 24.164], [-10.1, 17.931, 24.164], [-11.476, 14.9, 24.164]]}, "structure_relaxed_by_DFT": {"cell_angstrom": [[5.964, 6.567, 0.0], [-11.928, 6.567, 0.0], [0.0, 0.0, 29.664]], "elements": ["O", "O", "O", "O", "O", "O", "Hf", "Hf", "Hf", "Si", "Si", "Si", "O", "O", "O", "O", "O", "O", "Hf", "Hf", "Hf", "Si", "Si", "Si", "O", "O", "O", "O", "O", "O", "O", "O", "O", "O", "O", "O", "O", "O", "O", "O", "O", "O", "Hf", "Hf", "Hf", "Si", "Si", "Si", "O", "O", "O", "O", "O", "O", "Hf", "Hf", "Hf", "Si", "Si", "Si", "O", "O", "O", "O", "O", "O", "O", "O", "O", "O", "O", "O", "O", "O", "O", "O", "O", "O", "Hf", "Hf", "Hf", "O", "O", "O", "Si", "Si", "Si", "O", "O", "O", "Hf", "Hf", "Hf", "Si", "Si", "Si", "O", "O", "O", "O", "O", "O", "O", "O", "O", "O", "O", "O", "Zr", "Zr", "Zr", "Zr", "Zr", "Zr", "Zr", "Zr", "Zr", "Zr", "Zr", "Zr", "Zr", "Zr", "Zr", "Zr", "Zr", "Zr", "Zr", "Zr", "Zr", "Zr", "Zr", "Zr", "Zr", "Zr", "Zr", "Zr", "Zr", "Zr", "Zr", "Zr", "Zr", "Zr", "Zr", "Zr", "Zr", "Zr", "Zr", "Zr", "Zr", "Zr", "Zr", "Zr", "Zr", "Zr", "Zr", "Zr", "Zr", "Zr", "Zr", "Zr"], "positions_angstrom": [[-3.484, 8.208, 5.5], [-9.448, 8.208, 5.5], [2.48, 8.208, 5.5], [-8.445, 4.925, 5.5], [3.483, 4.925, 5.5], [-2.481, 4.925, 5.5], [-6.773, 4.925, 6.723], [-6.773, 11.491, 6.723], [-0.808, 4.925, 6.723], [-2.275, 8.208, 6.557], [-8.239, 8.208, 6.557], [-2.275, 1.642, 6.557], [-1.126, 9.391, 6.553], [-7.09, 9.391, 6.553], [-1.126, 2.825, 6.553], [-1.126, 7.025, 6.553], [-7.09, 7.025, 6.553], [4.838, 7.025, 6.553], [-5.156, 8.208, 6.723], [0.808, 1.642, 6.723], [0.808, 8.208, 6.723], [-3.69, 11.491, 6.557], [2.274, 4.925, 6.557], [-3.69, 4.925, 6.557], [-10.803, 6.108, 6.553], [1.126, 6.108, 6.553], [-4.838, 6.108, 6.553], [-4.839, 10.308, 6.553], [1.126, 3.742, 6.553], [-4.839, 3.742, 6.553], [-3.259, 8.208, 7.901], [-9.224, 8.208, 7.901], [2.705, 8.208, 7.901], [-8.669, 4.925, 7.901], [3.259, 4.925, 7.901], [-2.705, 4.925, 7.901], [-6.311, 4.925, 8.747], [-6.311, 11.492, 8.747], [-0.346, 4.925, 8.747], [-5.618, 8.208, 8.747], [0.346, 1.642, 8.747], [0.346, 8.208, 8.747], [-3.728, 8.208, 9.956], [-9.692, 8.208, 9.956], [2.237, 8.208, 9.956], [-5.218, 11.492, 9.956], [0.746, 4.925, 9.956], [-5.218, 4.925, 9.956], [-10.108, 6.139, 9.956], [1.82, 6.139, 9.956], [-4.144, 6.139, 9.956], [-4.144, 10.277, 9.956], [1.82, 3.711, 9.956], [-4.144, 3.711, 9.956], [-8.201, 4.925, 9.956], [3.728, 4.925, 9.956], [-2.236, 4.925, 9.956], [-0.745, 8.208, 9.956], [-6.71, 8.208, 9.956], [-0.745, 1.642, 9.956], [-1.82, 9.423, 9.956], [-7.784, 9.423, 9.956], [-1.82, 2.856, 9.956], [-1.82, 6.994, 9.956], [-7.784, 6.994, 9.956], [4.144, 6.994, 9.956], [-6.272, 4.945, 11.185], [-6.276, 11.505, 11.178], [-0.33, 4.927, 11.175], [-5.642, 8.185, 11.172], [0.328, 1.645, 11.175], [0.302, 8.196, 11.186], [-3.302, 8.129, 12.032], [-9.276, 8.215, 12.005], [2.647, 8.246, 12.0], [-8.609, 4.968, 12.07], [3.319, 4.883, 12.01], [-2.664, 4.959, 12.042], [-6.721, 4.905, 13.268], [-6.726, 11.499, 13.262], [-0.748, 4.926, 13.291], [-1.208, 9.443, 13.156], [-7.098, 9.408, 13.232], [-1.167, 2.872, 13.214], [-2.239, 8.207, 13.242], [-8.183, 8.205, 13.193], [-2.226, 1.652, 13.187], [-1.159, 7.009, 13.454], [-7.158, 6.957, 13.237], [4.805, 7.008, 13.167], [-5.217, 8.241, 13.239], [0.756, 1.659, 13.288], [0.769, 8.209, 13.27], [-3.73, 11.489, 13.258], [2.238, 4.946, 13.206], [-3.74, 4.926, 13.241], [-10.77, 6.132, 13.371], [1.18, 6.16, 13.117], [-4.782, 6.167, 13.374], [-4.774, 10.265, 13.148], [1.156, 3.741, 13.302], [-4.828, 3.725, 13.254], [-3.315, 8.243, 14.476], [-9.266, 8.225, 14.391], [2.659, 8.225, 14.406], [-8.73, 4.882, 14.592], [3.325, 4.961, 14.42], [-2.694, 4.949, 14.479], [-1.53, 12.649, 16.302], [3.066, 16.233, 16.194], [1.564, 13.259, 16.038], [-3.547, 15.184, 16.416], [-4.905, 12.201, 16.249], [-0.162, 15.717, 16.53], [-6.505, 14.665, 16.632], [-1.944, 18.263, 16.425], [-8.262, 17.286, 16.419], [-9.827, 14.234, 16.375], [-5.302, 17.697, 16.491], [-11.728, 16.658, 16.5], [-6.83, 20.269, 16.27], [-0.189, 13.712, 18.821], [-1.61, 10.788, 18.872], [2.937, 14.293, 18.635], [-2.029, 16.319, 18.9], [-3.477, 13.262, 18.783], [1.267, 16.888, 18.857], [-5.21, 15.928, 19.003], [-6.575, 12.71, 18.957], [-7.038, 18.436, 18.949], [-8.504, 15.33, 18.894], [-3.822, 18.883, 18.875], [-10.221, 17.959, 18.757], [-11.675, 14.804, 18.922], [-1.488, 12.708, 21.508], [3.1, 16.244, 21.508], [1.724, 13.213, 21.508], [-3.323, 15.234, 21.508], [-4.699, 12.203, 21.508], [-0.112, 15.739, 21.508], [-6.534, 14.728, 21.508], [-1.947, 18.264, 21.508], [-8.37, 17.254, 21.508], [-9.746, 14.223, 21.508], [-5.158, 17.759, 21.508], [-11.581, 16.749, 21.508], [-6.993, 20.285, 21.508], [0.041, 13.887, 24.077], [-1.335, 10.856, 24.077], [3.253, 14.392, 24.077], [-1.794, 16.412, 24.077], [-3.17, 13.382, 24.077], [1.418, 16.917, 24.077], [-5.005, 15.907, 24.077], [-6.382, 12.876, 24.077], [-6.84, 18.433, 24.077], [-8.217, 15.402, 24.077], [-3.629, 18.938, 24.077], [-10.052, 17.928, 24.077], [-11.428, 14.897, 24.077]]}, "notes_on_the_results": {"warnings": ["By PET-MAD's energies of known phases, these two would react, by 0.50 eV an atom. This is their contact before any new phase has grown."]}, "run_times": ["search of a film's placings with PET-MAD (160 atoms): 123 s on 16 vCPUs (Intel Xeon).", "r²SCAN+rVV10 relaxation of a slab, 5 runs (52 to 160 atoms): 57 to 993 s each on 16 vCPUs (AMD EPYC, Intel Xeon).", "r²SCAN+rVV10 levels of a slab (160 atoms): 404 s on 16 vCPUs (Intel Xeon)."]}